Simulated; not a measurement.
{"formula": "Mn2Au3Al", "space_group": "Cmmm", "property": "relaxed structure and formation energy", "method": {"name": "r²SCAN", "program": "our DFT code", "known_error": "On magnetic metals in our tests, it missed measured formation enthalpies by 0.08 eV per atom and volumes by 2% on average. Its competing phases and elements may have used any of our builds. Put on one zero, their energies agreed within 0.13 meV per atom in nine of ten, but about one magnetic run in fifty ended in another state."}, "notes": ["A learned potential took the relaxation's first steps, and DFT finished it. No distortion of lower symmetry was looked for, except any that an order of spins or orbitals brings, so the crystal may be unstable against one.", "The values with spin–orbit coupling rest on a further run, with no atom moved and the spins started along c. All the others leave it out. In our tests on six compounds, our DFT code and VASP differed by 0.01 eV per atom on average in the coupling's effect on the formation energy.", "The hull is built from a list of measured and predicted phases of these elements, in the same method. Most of those were relaxed by a learned potential and then loosely by DFT, which in a few left the potential's cell as it was.", "In our tests the cohesive energies of 22 transition metals missed by 0.4 eV per atom on average, and a compound carries its elements' errors in proportion.", "The states at the Fermi level are averaged over about 0.1 eV.", "A label such as Mn1 counts that element's sites, in the structure's order.", "The formation energy is relative to antiferromagnetic δ-Mn (lower in r²SCAN than its usual form), fcc Au and fcc Al.", "Our list of phases has no other structure of this formula, so none was compared.", "r²SCAN can give a metal moments that are too large, or that the real one lacks, and can choose the wrong order.", "r²SCAN's large moments on Mn made several metals' volumes over 5% too large in our tests."], "caution": "Some of these results are doubtful; see the notes after them.", "values": {"formation_energy_eV_per_atom": -0.35, "energy_above_hull_meV_per_atom": 22, "cohesive_energy_eV_per_atom": 3.74, "band_gap_eV": 0.0, "states_at_fermi_level_per_eV_per_atom": 0.33, "unenhanced_sommerfeld_coefficient_mJ_per_K2_per_mol_of_atoms": 0.78, "density_g_per_cm3": 12.36, "volume_Å3_per_atom": 16.3, "magnetic_order": "antiferromagnetic", "kind_of_order_is_decided_in_this_method": false, "net_moment_μB_per_formula_unit": 0.0, "formation_energy_with_spin_orbit_eV_per_atom": -0.37, "band_gap_with_spin_orbit_eV": 0.0, "states_at_fermi_level_with_spin_orbit_per_eV_per_atom": 0.33, "dimensions_of_bonding": 3, "is_polar": false, "nearest_neighbours_Å": {"Au–Al": 2.71, "Mn–Au": 2.76}, "neighbours": {"Mn1": "8 Au (4 at 2.77 and 4 at 2.86 Å) and 6 Mn (4 at 3.14 and 2 at 3.29 Å)", "Mn2": "8 Au at 2.76 Å, 4 Al at 3.10 Å and 2 Mn at 3.29 Å", "Mn3": "8 Au (2 at 2.77, 2 at 2.79 and 4 at 2.81 Å) and 4 Mn (2 at 3.14 and 2 at 3.16 Å)", "Au1": "2 Al at 2.71 Å, 6 Mn (2 at 2.76 and 4 at 2.77 Å) and 6 Au (4 at 3.18, 1 at 3.27 and 1 at 3.31 Å)", "Au2": "3 Al (2 at 2.72 and 1 at 2.74 Å), 5 Mn at 2.76 to 2.86 Å and 5 Au (2 at 3.08, 1 at 3.13 and 2 at 3.18 Å)", "Al": "8 Au (2 at 2.71, 4 at 2.72 and 2 at 2.74 Å) and 2 Mn at 3.10 Å"}, "shortest_distances_of_other_pairs_Å": {"Al–Al": 3.25}, "lowest_mixture_of_other_formulas": [{"formula": "Mn2Au3", "space_group": "I4/mmm", "share_of_atoms": 0.417, "formation_energy_eV_per_atom": -0.326, "structure_is_from": "Alexandria"}, {"formula": "MnAu", "space_group": "P4/mmm", "share_of_atoms": 0.333, "formation_energy_eV_per_atom": -0.345, "structure_is_from": "the Materials Project"}, {"formula": "AuAl2", "space_group": "Fm-3m", "share_of_atoms": 0.25, "formation_energy_eV_per_atom": -0.483, "structure_is_from": "the Materials Project"}], "energy_above_that_mixture_meV_per_atom": 22}, "structure": {"cell": {"a": 4.443, "b": 13.379, "c": 6.58}, "sites": [["Mn", "2a", 0, 0, 0], ["Mn", "2d", 0, 0, 0.5], ["Mn", "4i", 0, 0.3338, 0], ["Au", "4l", 0, 0.5, 0.2518], ["Au", "8n", 0, 0.1703, 0.2621], ["Al", "4j", 0, 0.3385, 0.5]], "relaxed_in": "r²SCAN", "before_relaxation": {"source": "a calculated one from the Alexandria database", "space_group": "Cmmm", "cell": {"a": 4.41, "b": 13.355, "c": 6.722}, "sites": [["Mn", "2a", 0, 0, 0], ["Mn", "2d", 0, 0, 0.5], ["Mn", "4i", 0, 0.3328, 0], ["Au", "4l", 0, 0.5, 0.2476], ["Au", "8n", 0, 0.1705, 0.2625], ["Al", "4j", 0, 0.3411, 0.5]]}}, "notes_on_the_results": {"notes": ["The magnetic order is undecided, since the lowest states are too close to rank with confidence.", "In its magnetic order, a distortion strains the crystal by up to 2.4% and shifts atoms by up to 0.03 Å, which is averaged out in the structure that is given."]}, "run_times": {"relaxation_and_ground_state": ["The learned potential PET-OMat, first guess at the structure, which DFT may not use (12 atoms): 10 s on 4 vCPUs (AMD EPYC).", "Our DFT code, r²SCAN single point (12 atoms, 48 k-points, spin-polarised): 15 s on 4 vCPUs (AMD EPYC).", "Our DFT code, r²SCAN single point, 29 runs (spin-polarised): from 9 s (12 atoms, 216 k-points, light settings) to 49 s (24 atoms, 150 k-points, light settings) on 16 vCPUs, summing to 10 min.", "Our DFT code, r²SCAN relaxation, 5 runs (spin-polarised): from 46 s (12 atoms, 480 k-points, 9 steps) to 1.8 min (24 atoms, 240 k-points, 6 steps) on 16 vCPUs, summing to 6.0 min.", "Our DFT code, r²SCAN single point with band energies (24 atoms, 240 k-points, bands at 182 k-points, spin-polarised): 2.0 min on 16 vCPUs (AMD EPYC).", "Our DFT code, r²SCAN single point with density of states (24 atoms, 54 k-points, 432-point k-mesh for the density of states, spin-polarised): 68 s on 16 vCPUs (AMD EPYC).", "Our DFT code, r²SCAN+SOC single point with density of states (24 atoms, 54 k-points, 432-point k-mesh for the density of states): 3.4 min on 16 vCPUs (AMD EPYC).", "Together these used 6.2 vCPU-hours."]}}